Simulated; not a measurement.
{"formula": "Ac3Al4Sn2", "space_group": "C2/m", "property": "Mössbauer parameters", "of": {"nucleus": "119Sn"}, "method": {"name": "r²SCAN", "program": "dft", "known_error": "In our tests its isomer shifts missed 27 measured ones by 0.12 mm/s on average, and its splittings were typically a quarter off, and too large for tin(II)."}, "notes": ["The parameters are for atoms at rest. Velocities are for the γ ray of 23.87 keV. The splitting has the sign of eQVzz, for the excited level's tabulated quadrupole moment Q of −132 mb (Stone, IAEA, INDC(NDS)-0833, 2021).", "The isomer shift is against CaSnO₃ or SnO₂, from the density at the nucleus by a straight line that is fitted to the measured shifts of 27 sites. How well it ranks similar crystals hasn't been tested.", "Spin–orbit coupling is left out, which can move the gradients at and beside Sn. In our tests it moved some heavy elements' by next to nothing, and Bi's in Bi₂Se₃ by over half."], "values": {"sites": {"Sn": {"isomer_shift_mm_per_s": 1.7, "quadrupole_splitting_mm_per_s": 0.57, "Vzz_1e21_V_per_m2": -6.93, "asymmetry": 0.0, "Vzz_axis": "at 87° to its shortest bond (to Al)"}}}, "structure": {"cell": {"a": 12.41, "b": 4.564, "c": 9.242, "beta": 98.75}, "sites": [["Ac", "2a", 0, 0, 0], ["Ac", "4i", 0.3351, 0, 0.3304], ["Al", "4i", 0.0491, 0, 0.3901], ["Al", "4i", 0.2714, 0, 0.949], ["Sn", "4i", 0.3852, 0, 0.7216]], "relaxed_in": "r²SCAN", "starting_structure": "a calculated one from the Alexandria database"}, "ground_state": {"method": "r²SCAN", "program": "dft", "energy_above_hull_meV_per_atom": 0, "magnetic_order": "none"}, "notes_on_the_results": {"notes": ["By Löwdin's projections, Sn's valence shell holds 1.15 s and 2.86 p electrons, of which the p orbital along the axis of Vzz holds 1.06 electrons, and the two across it 0.90 each on average. These counts move charge from anions to cations, so they compare only between sites with like neighbours, and to about 0.03 electron. In our tests an imbalance of under 0.2 electron followed the gradient poorly. In a few test crystals an s electron was worth about +3.6 mm/s of shift, and a p electron −0.4."]}, "run_times": {"this_property": ["r²SCAN single point with electric field gradients, 2 runs (9 atoms): 17 s (800 k-points) and 58 s (1,620 k-points) on 16 vCPUs (Intel Xeon).", "r²SCAN single point (9 atoms, 384 k-points): 20 s on 16 vCPUs (Intel Xeon).", "Together these used 25 vCPU-minutes."]}}